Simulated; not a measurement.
{"formula": "Cs3NaIn2Br6", "space_group": "C2/m", "property": "refractive index and optical absorption", "method": {"name": "r²SCAN+rVV10 by independent particles, moved to HSE06's gap, without excitons, local fields, phonons or spin–orbit coupling", "program": "dft", "known_error": "In our tests on 54 crystals with direct gaps over 1.2 eV, it missed the refractive index measured below the gap by 3% on average, while Abbe numbers were about a quarter too high, and absorption near the edge was often only half the measured."}, "notes": ["The onsets share the error of HSE06's gap. In our tests on 31 oxides and halides of Zn, Cd, Ga, In, Ge, Sn or Sb, HSE06's gap was nearly always narrower than the measured one, by 0.55 eV on average.", "Coordinates of k are in the reciprocal axes of the conventional cell.", "The remaining notes are on the crystal's structure and ground state.", "The gap of a halide in r²SCAN+rVV10 is typically 25 to 35% too narrow, by our tests."], "structure": {"cell": {"a": 8.365, "b": 14.321, "c": 8.236, "beta": 109.46}, "sites": [["Cs", "2a", 0, 0, 0], ["Cs", "4g", 0, 0.3231, 0], ["Na", "2d", 0, 0.5, 0.5], ["In", "4h", 0, 0.1637, 0.5], ["Br", "4i", 0.2618, 0, 0.7229], ["Br", "8j", 0.2244, 0.3438, 0.7079]], "relaxed_in": "r²SCAN+rVV10", "starting_structure": "a calculated one from the Alexandria database"}, "values": {"refractive_index_at_long_wavelengths": 1.86, "electronic_permittivity": 3.46, "refractive_index_at_589_nm": 1.93, "refractive_index_at_589_nm_by_polarisation": {"nearly perpendicular to the ab plane": 1.92, "along b": 1.93, "at 3° from a": 1.94}, "birefringence_at_long_wavelengths": 0.023, "birefringence_at_589_nm": 0.019, "abbe_number": 17, "onset_of_direct_absorption_at_1_per_μm_eV": 3.77, "onset_above_band_gap_eV": 0.35, "onset_of_direct_absorption_at_10_per_μm_eV": 4.06, "direct_absorption_at_589_nm_per_μm": 0, "efficiency_of_an_ideal_solar_cell_0.5_μm_thick_by_direct_absorption_percent": 0.3}, "ground_state": {"method": "r²SCAN+rVV10", "program": "dft", "energy_above_hull_meV_per_atom": 85, "magnetic_order": "none"}, "notes_on_the_results": {"notes": ["Every transition is moved up by 0.55 eV, which makes the least direct gap 3.43 eV, as in HSE06. That is also its band gap, to within 0.02 eV.", "The transition across r²SCAN+rVV10's least direct gap, at the zone-boundary point k = (0, 0, 0.5), is forbidden or nearly so: its Kane energy 2|p|²/m is under 0.01 eV. The first transition at that point whose mean Kane energy is 1 eV or more lies 0.29 eV higher.", "Direct absorption that is under 1 per μm, but can still matter in a thick piece, begins at the least direct gap of 3.43 eV.", "Some polarisation reaches 1 per μm at 3.73 eV, and at 3.99 eV all of them do, a spread of 0.27 eV. The first polarisation lies perpendicular to the ab plane and the last along a, 88° apart.", "Up to 10 eV, the mean ε₂, smoothed by 0.1 eV, has peaks of 1.9 at 4.2 eV, 5.4 at 5.8 eV and 3.8 at 6.8 eV."]}, "run_times": {"this_property": ["HSE06 single point with band energies (12 atoms, 3×3×3 k-mesh, bands at 6 k-points): 22 s on 16 vCPUs (AMD EPYC).", "r²SCAN+rVV10 single point with independent-particle optics (12 atoms, 36 k-points, 130 bands, k·p interpolation between the k-points): 45 s on 4 vCPUs (AMD EPYC).", "r²SCAN+rVV10 single point with independent-particle optics (12 atoms, 36 k-points, 1 k-point for the optics, 31 empty bands): 50 s on 4 vCPUs (Intel Xeon).", "Together these used 12 vCPU-minutes."]}}